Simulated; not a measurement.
{"formula": "SbOF3", "space_group": "P-1", "property": "electric field gradients and quadrupole couplings", "method": {"name": "r²SCAN+rVV10", "program": "dft", "known_error": "In our tests on 74 crystals, 83 quadrupole couplings of various elements lay typically 10% from the measured ones, and within 25% four times in five, though small ones can be far off."}, "notes": ["The gradients are for atoms at rest. Vzz is the tensor's principal value of largest size. A coupling is the size of eQVzz/h, for the isotope's tabulated quadrupole moment Q (Stone, IAEA, INDC(NDS)-0833, 2021). A site's number counts its element's sites in the structure's order.", "Spin–orbit coupling is left out, which can move the gradients at and beside Sb. In our tests it moved some heavy elements' by next to nothing, and Bi's in Bi₂Se₃ by over half.", "The remaining notes are on the crystal's structure and ground state.", "The gap of a halide in r²SCAN+rVV10 is typically 25 to 35% too narrow, by our tests."], "caution": "Some of these results are doubtful; see the notes after them.", "values": {"sites": {"Sb1": {"Vzz_1e21_V_per_m2": -10.4, "asymmetry": 0.83, "Vzz_axis": "at 13° to its shortest bond (to F)", "isotope": "121Sb", "quadrupole_coupling_size_MHz": 137, "highest_NQR_line_MHz": 37.2}, "Sb2": {"Vzz_1e21_V_per_m2": -15.6, "asymmetry": 0.73, "Vzz_axis": "along its bonds to F and O", "isotope": "121Sb", "quadrupole_coupling_size_MHz": 205, "highest_NQR_line_MHz": 56.8}, "O1": {"Vzz_1e21_V_per_m2": 13.3, "asymmetry": 0.49, "isotope": "17O", "quadrupole_coupling_size_MHz": 8.22, "highest_NQR_line_MHz": 2.36}, "O2": {"Vzz_1e21_V_per_m2": 14.1, "asymmetry": 0.66, "isotope": "17O", "quadrupole_coupling_size_MHz": 8.7, "highest_NQR_line_MHz": 2.44}, "F1": {"Vzz_1e21_V_per_m2": 12.4, "asymmetry": 0.95}, "F2": {"Vzz_1e21_V_per_m2": 12.6, "asymmetry": 0.89}, "F3": {"Vzz_1e21_V_per_m2": 18.3, "asymmetry": 0.02}, "F4": {"Vzz_1e21_V_per_m2": 17.9, "asymmetry": 0.02}, "F5": {"Vzz_1e21_V_per_m2": 18.1, "asymmetry": 0.02}, "F6": {"Vzz_1e21_V_per_m2": 16.6, "asymmetry": 0.1}}}, "structure": {"cell": {"a": 5.428, "b": 7.787, "c": 8.277, "alpha": 95.45, "beta": 115.01, "gamma": 100.42}, "sites": [["Sb", "2i", 0.0284, 0.0281, 0.2103], ["Sb", "2i", 0.0877, 0.3159, 0.5736], ["O", "2i", -0.1288, 0.1097, 0.6031], ["O", "2i", -0.0315, 0.2312, 0.3215], ["F", "2i", -0.0641, 0.1413, -0.0159], ["F", "2i", 0.2336, 0.559, 0.5191], ["F", "2i", 0.184, 0.4475, 0.8003], ["F", "2i", 0.3437, 0.1038, 0.9062], ["F", "2i", 0.4011, 0.1292, 0.2699], ["F", "2i", 0.4458, 0.2766, 0.6463]], "relaxed_in": "r²SCAN+rVV10", "starting_structure": "a calculated one from the Materials Project"}, "ground_state": {"method": "r²SCAN+rVV10", "program": "dft", "energy_above_hull_meV_per_atom": 33, "magnetic_order": "none"}, "notes_on_the_results": {"notes": ["By Löwdin's projections, Sb1's p orbital along the axis of Vzz holds 0.50 electrons, and the two across it 0.53 each on average; Sb2's p orbital along the axis of Vzz holds 0.52 electrons, and the two across it 0.51 each on average. These counts move charge from anions to cations, so they compare only between sites with like neighbours, and to about 0.03 electron. In our tests an imbalance of under 0.2 electron followed the gradient poorly.", "Where the asymmetry is near 1, Vzz's sign and axis say little.", "The remaining notes are on the crystal's structure and ground state.", "The crystal's relaxation moved far from the starting structure.", "Another structure of this formula, one built by analogy with a form of IOF₃, in space group P2_12_12_1, whose strongest bonds, judged by their lengths, form a three-dimensional network, lies 27 meV per atom below the crystal."]}, "run_times": {"this_property": ["r²SCAN+rVV10 single point with electric field gradients (20 atoms, 140 k-points): 17 s on 16 vCPUs (AMD EPYC).", "r²SCAN+rVV10 single point (20 atoms, 140 k-points): 26 s on 16 vCPUs (AMD EPYC).", "Together these used 11 vCPU-minutes."]}}